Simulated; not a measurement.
{"title": "Later ligand exchange, on hydroxylated monoclinic HfO₂(001), with 7.6 bridging OH per nm²: first SiH(NMe₂)₃ binds at O–H and loses NMe₂ as HNMe₂; and in this step the grafted group loses NMe₂ as HNMe₂ to another O–H", "sort": "later ligand exchange", "process": "Steps of this sort occur in a precursor's half-cycle of atomic layer deposition. These molecules and this surface are one of many combinations that were calculated for comparison, and need not be a working process.", "equation": "O–H* + O–SiH(NMe₂)₂* → (O)₂SiH(NMe₂)* + HNMe₂", "notation": "A star marks what is bound to the surface. The atoms before a grafted atom count the surface's hydrogens that its ligands have taken, and it may be bonded to more. NMe₂ is dimethylamido.", "surface": "hydroxylated monoclinic HfO₂(001), with 7.6 bridging OH per nm², carrying the product of O–H* + SiH(NMe₂)₃ → O–SiH(NMe₂)₂* + HNMe₂. Its Si atom is bonded to one O of the face's own", "molecules": ["SiH(NMe₂)₃, tris(dimethylamino)silane (3DMAS)", "HNMe₂, dimethylamine"], "series": [{"series": "on several surfaces: first SiH(NMe₂)₃ binds at X–H and loses NMe₂ as HNMe₂; and in this step the grafted group loses NMe₂ as HNMe₂ to another X–H", "what_changes": "the surface", "here": "hydroxylated monoclinic HfO₂(001), with 7.6 bridging OH per nm²"}, {"series": "on hydroxylated monoclinic HfO₂(001), with 7.6 bridging OH per nm²: SiH(NMe₂)₃ loses one NMe₂ after another, the first as it arrives from the gas", "what_changes": "the number of ligands already lost", "here": 1}], "method": {"slab": "The slab was cut from the bulk crystal, with 4 trilayers, of which the lowest is held. Water was split on it, at places that were sought with the learned potential PET-MAD and ranked in r²SCAN+rVV10. Its back has the same ending, which is held too. The cell has r²SCAN+rVV10's own lattice constants. For this record DFT relaxed all but the 36 held atoms of the slab's 139 (Hf₃₂SiC₄H₂₈N₂O₇₂), in a periodic cell of 10.18 by 10.37 Å at 90° (1.06 nm²) that is 27.5 Å high. Any DFT that went into making the slab beforehand, as for its lattice constants, was done in our DFT code, another plane-wave PAW code.", "dft": "Plane-wave PAW DFT in VASP 6.6.1, with a cutoff of 500 eV, the Γ point alone, Gaussian smearing of 0.01 eV and a dipole correction. Each gas is one molecule in a box, at the same cutoff. The PAW datasets are VASP's C_GW_new, H_GW, Hf_sv_GW, N_GW_new, O_GW_new and Si, whose projectors are applied in real space on slabs. Structures were converged on r²SCAN+rVV10's own forces, to 0.03 eV/Å unless a doubt says otherwise, by our optimiser, in which a learned potential only chooses the next point. Each energy is then a single point from a fresh start, with its total moment held at a whole number. Where a closed shell on a slab had orbitals that polarise easily, or a narrow gap, a start with opposed moments was tried too, and a triplet if that won, if the gap was narrow or, in r²SCAN+rVV10, if one atom had filled and empty levels close together. A molecule with a small gap was tried at other total moments. Other methods began from r²SCAN+rVV10's moments, and on a slab kept an open shell's total. The lowest state is given, and that search can miss a lower one. The values in HSE06-D3(BJ), rev-vdW-DF2 and RPBE are such single points on r²SCAN+rVV10's structures, and not those methods' own minima or saddles. RPBE has no dispersion term, so can put a state that dispersion binds, as it does a large adsorbed molecule, far too high. Short launches in RPBE start each run, seed its spins, and print the charges of r²SCAN+rVV10's orbitals, which they then hold still. Their energies and forces, of which VASP can warn, aren't used.", "search": "Paths were searched with the potential PET-MAD (PET-MAD-S 1.6, learned from r²SCAN without spin), with D3(BJ) added. From 18 choices of reacting atoms it relaxed 202 poses with the bonds half made, tried to climb from 33 of them to saddles, and drove the bonds from 20 other starts, and found 26 paths, repeats included. The choices were of these sorts: at an OH bonded to two Hf, with that group's own hydrogen; at an OH bonded to two Hf, with the proton of a neighbour, an OH bonded to two Hf; at an O atom bonded to two Hf, with the proton of a neighbour, an OH bonded to two Hf; at an O atom bonded to three Hf, with the proton of a neighbour, an OH bonded to two Hf. A second learned potential made 163 further searches for saddles. The path that is given began as the second potential's proposal. 8 of the lowest paths were then tried in DFT. The record gives one that runs downhill from the gas if there is one, and otherwise the lowest, preferring those without side reactions. Each saddle has a negative curvature in DFT, and was followed down on both sides. A lower path, or another reaction altogether, may exist.", "zero_point_terms": "They are harmonic, from the vibrations of 20 atoms at and around the reacting bonds, with all the others held. Each is for r²SCAN+rVV10's own states, and needn't suit a method whose value is between others. DFT's are from central differences of 0.03 Å, which soften the turning of an X–H, so that a free H₂'s or HF's reads up to about 200i cm⁻¹. "}, "known_errors": ["This sort of step missed our check against measurements. Against 4 measured apparent activation energies, of silanes with silica's OH and of water with Al–CH₃, with zero-point terms added, r²SCAN+rVV10 was off by 0.27 eV on average (31% of their mean size), and too low in 2. On the same structures the error was 0.26 eV (30%) in HSE06-D3(BJ), 0.28 eV (33%) in rev-vdW-DF2, 0.48 eV (56%) in RPBE. Of 5 differences over 0.3 eV between those cases, r²SCAN+rVV10 had the right sign in 3, and was off by 0.45 eV (55%) on average. One reference was measured in supercritical CO₂, and one is our slope through two measured rates. No barrier of a metal precursor, or on a nitride, was checked. As a rough test of energies, one molecule's ligand exchanges in r²SCAN+rVV10 released this share of a whole cycle's measured heat, which includes the film's condensation: 72% for Al₂O₃. These checks, and any counts of repeated searches, are from calculations in our DFT code, another code. On our DFT code's structures for 81 cases, VASP's barriers and energies differed from that code's by a mean 0.016 eV in r²SCAN+rVV10 (1.4% of their mean size), by 0.009 eV or less in HSE06-D3(BJ) and RPBE (under 1%), and by 0.031 eV in rev-vdW-DF2 (3%). In the 38 quickest of 64 cases that were repeated whole, r²SCAN+rVV10's values differed by a median 0.013 eV (1%). But three of those searches ended with another path or site, and had values up to fourfold, or 1.5 eV, apart.", "In 97 random steps of this kind, searched with one potential, a second search with twice the tries found a path more than 0.1 eV lower, or one with no barrier, in 16, where barriers averaged 0.9 eV. Three slower ones hadn't ended, and neither search can find a mechanism that wasn't among its routes.", "In our DFT code, a finer k-mesh moved barriers and reaction energies by under 0.01 eV on average (under 1%), and by 0.17 eV at most.", "Energies are electronic ones, extrapolated to no smearing, with no zero-point, thermal or entropy terms and no spin–orbit coupling. They hold for this slab and coverage, and the slab's size wasn't varied for this case."], "doubts": ["Some of these results are doubtful; see the notes after them."], "reacting_bonds": {"site_and_mechanism": "at an O atom bonded to two Hf, with the proton of a neighbour, an OH bonded to two Hf", "bonds_to_form": ["H110–N123", "Si120–O108"], "bonds_to_break": ["O103–H110"], "bonds_free_to_break_or_stay": ["Si120–N123"]}, "outcome": "One saddle was found on the path. The path's largest rise is from the surface before the step to the products apart.", "values": [{"quantity": "barrier", "definition": "The energy of the saddle less that of the surface before the step.", "eV": {"r²SCAN+rVV10": 0.86, "HSE06-D3(BJ)": 0.74, "rev-vdW-DF2": 0.82, "RPBE": 0.7}, "agreement": "The slab's 3 methods with dispersion span 0.12 eV, or 14% of r²SCAN+rVV10's value.", "zero_point_term_to_add_eV": {"r²SCAN+rVV10": 0.0}}, {"quantity": "reverse barrier", "definition": "The energy of the saddle less that of the path's end.", "eV": {"r²SCAN+rVV10": 0.62, "HSE06-D3(BJ)": 0.53, "rev-vdW-DF2": 0.57, "RPBE": 0.04}, "agreement": "The slab's 3 methods with dispersion span 0.09 eV, or 15% of r²SCAN+rVV10's value.", "zero_point_term_to_add_eV": {"r²SCAN+rVV10": -0.04}}, {"quantity": "largest rise", "definition": "Each method's own largest rise from one state to a later one, between the reactants and the products, among the states that it calculated. In r²SCAN+rVV10 it's from the surface before the step to the products apart.", "eV": {"r²SCAN+rVV10": 1.04, "HSE06-D3(BJ)": 0.99, "rev-vdW-DF2": 0.92, "RPBE": 0.7}, "agreement": "The slab's 3 methods with dispersion span 0.12 eV, or 12% of r²SCAN+rVV10's value.", "zero_point_term_to_add_eV": {"r²SCAN+rVV10": -0.03}}, {"quantity": "reaction energy", "definition": "The energy of the products apart less that of the surface before the step. It's negative where the step releases energy. The surface after was relaxed from this path's end, and may not be in its lowest form.", "eV": {"r²SCAN+rVV10": 1.04, "HSE06-D3(BJ)": 0.99, "rev-vdW-DF2": 0.92, "RPBE": 0.13}, "agreement": "The slab's 3 methods with dispersion agree on the sign, and span 0.12 eV, or 12% of r²SCAN+rVV10's value. RPBE, without dispersion, has the same sign as r²SCAN+rVV10.", "zero_point_term_to_add_eV": {"r²SCAN+rVV10": -0.03}}, {"quantity": "reaction energy to the lowest product found", "definition": "The same equation's energy, to the lowest product of a separate search over sites and conformers, which a learned potential proposed and DFT relaxed. No path to that product was calculated. This case's series take this value. Its route or site, before it relaxed: at an OH bonded to two Hf, with the proton of a neighbour, an OH bonded to two Hf. In it O103 is bonded to Si120, Hf93 and Hf98; H110 is bonded to O114; O114 is bonded to H110, Hf98 and Hf94; Si120 is bonded to H121, O103, N132, O108 and O113.", "eV": {"r²SCAN+rVV10": 0.24, "HSE06-D3(BJ)": 0.09, "rev-vdW-DF2": 0.17, "RPBE": -0.91}, "agreement": "The slab's 3 methods with dispersion agree on the sign, and span 0.15 eV, or 62% of r²SCAN+rVV10's value. RPBE, without dispersion, has the opposite sign to r²SCAN+rVV10."}, {"quantity": "reaction energy before anything leaves", "definition": "The energy of the path's end less that of the surface before the step.", "eV": {"r²SCAN+rVV10": 0.24, "HSE06-D3(BJ)": 0.21, "rev-vdW-DF2": 0.25, "RPBE": 0.66}, "agreement": "The slab's 3 methods with dispersion agree on the sign, and span 0.04 eV, or 17% of r²SCAN+rVV10's value. RPBE, without dispersion, has the same sign as r²SCAN+rVV10.", "zero_point_term_to_add_eV": {"r²SCAN+rVV10": 0.03}}, {"quantity": "desorption energy of what leaves", "definition": "The energy of the products apart less that of the path's end. It includes the surface's relaxation afterwards, and no barrier to it was searched for.", "eV": {"r²SCAN+rVV10": 0.8, "HSE06-D3(BJ)": 0.79, "rev-vdW-DF2": 0.67, "RPBE": -0.53}, "agreement": "The slab's 3 methods with dispersion agree on the sign, and span 0.13 eV, or 16% of r²SCAN+rVV10's value. RPBE, without dispersion, has the opposite sign to r²SCAN+rVV10.", "zero_point_term_to_add_eV": {"r²SCAN+rVV10": -0.06}}], "rate_constants": {"about": "log₁₀ of rates in s⁻¹ over one saddle at one site, by harmonic transition-state theory. Each takes its method's energies, and r²SCAN+rVV10's quantum vibrations of the atoms that the zero-point terms cover, with those under 50 cm⁻¹ raised to that. The spread is that of the methods with dispersion. It isn't the whole error, since tunnelling, other paths, anharmonic motion and the other atoms' entropy are left out. None is given where a barrier is too low for the theory, or from a molecule that the method binds by under 3kT. They haven't been checked against measurements, and aren't rates of growth or etching.", "tables": [{"of": "From the surface before the step over the saddle. The products lie above this saddle, so the whole step can be far slower.", "rates": [{"celsius": 100, "log10_per_second": {"r²SCAN+rVV10": 0.8, "HSE06-D3(BJ)": 2.4, "rev-vdW-DF2": 1.3, "RPBE": 2.9}, "spread_in_decades": 1.6}, {"celsius": 200, "log10_per_second": {"r²SCAN+rVV10": 3.3, "HSE06-D3(BJ)": 4.5, "rev-vdW-DF2": 3.7, "RPBE": 5.0}, "spread_in_decades": 1.2}, {"celsius": 300, "log10_per_second": {"r²SCAN+rVV10": 4.9, "HSE06-D3(BJ)": 5.9, "rev-vdW-DF2": 5.2, "RPBE": 6.3}, "spread_in_decades": 1.0}, {"celsius": 400, "log10_per_second": {"r²SCAN+rVV10": 6.0, "HSE06-D3(BJ)": 6.9, "rev-vdW-DF2": 6.3, "RPBE": 7.2}, "spread_in_decades": 0.9}]}, {"of": "Backwards from the path's end over the saddle. The molecule can desorb instead, so this doesn't rank gases by how readily they react.", "rates": [{"celsius": 100, "log10_per_second": {"r²SCAN+rVV10": 4.6, "HSE06-D3(BJ)": 5.9, "rev-vdW-DF2": 5.4, "RPBE": null}, "spread_in_decades": 1.3}, {"celsius": 200, "log10_per_second": {"r²SCAN+rVV10": 6.3, "HSE06-D3(BJ)": 7.3, "rev-vdW-DF2": 6.9, "RPBE": null}, "spread_in_decades": 1.0}, {"celsius": 300, "log10_per_second": {"r²SCAN+rVV10": 7.5, "HSE06-D3(BJ)": 8.3, "rev-vdW-DF2": 8.0, "RPBE": null}, "spread_in_decades": 0.8}, {"celsius": 400, "log10_per_second": {"r²SCAN+rVV10": 8.3, "HSE06-D3(BJ)": 9.0, "rev-vdW-DF2": 8.7, "RPBE": null}, "spread_in_decades": 0.7}]}]}, "notes": ["O103–H110 parted between intermediate 1 and the path's end, along a rough scan that rose by 0.01 eV at most and stayed below the highest saddle.", "Where two minima follow each other on the path, the saddle between them wasn't located. They can differ in conformation or in bonding.", "HSE06-D3(BJ)'s exact exchange is on VASP's coarser grid (PRECFOCK = Fast). "], "states": {"about": "All of these are r²SCAN+rVV10's, unless a key names another method. An atom's number is its place in the cell, and a bonded neighbour is any atom within about 1.3 times the sum of the covalent radii, which at a saddle can be a mere contact. Energies count from the surface before the step, with any arriving gas far away. An imaginary wavenumber is from DFT's curvature along a direction that the optimiser's model gave, so its size is roughly a lower limit. Stiff vibrations are the harmonic ones above 1300 cm⁻¹, of the atoms around the reacting bonds alone. A slab's gap and edges are those of the whole thin slab at its k-points, surface states and underside included, so they aren't the material's own. Where a molecule has no bound empty level, its LUMO is a state of its box. The dipole is the whole cell's, and is positive where its positive end is on top. Bader's charges are from VASP's smooth valence density, in basins that critic2 found, and in tests lay up to 0.23 e from those of our DFT code (about 6% of Si's, and 10% of H's). ", "in_order": [{"state": "the surface before the step", "is": "a minimum", "energy_eV": 0.0, "lengths_Å": {"H110–N123": 4.51, "Si120–O108": 3.12, "O103–H110": 1.0, "Si120–N123": 1.7}, "bonded_neighbours_Å": {"O103": "H110 1.00, Hf98 2.14, Hf93 2.19", "O108": "Hf97 2.00, Hf95 2.01", "H110": "O103 1.00", "Si120": "H121 1.48, O113 1.62, N123 1.70, N132 1.80", "N123": "C122 1.45, C124 1.45, Si120 1.70"}, "bader_charges_e": {"O103": -1.36, "O108": -1.26, "H110": 0.66, "Si120": 3.0, "N123": -1.57}, "gap_eV": {"r²SCAN+rVV10": 3.64, "HSE06-D3(BJ)": 4.68}, "band_edges_from_the_vacuum_eV": {"r²SCAN+rVV10": {"highest_filled": -5.28, "lowest_empty": -1.64}, "HSE06-D3(BJ)": {"highest_filled": -5.93, "lowest_empty": -1.25}}, "dipole_e_Å": 0.39}, {"state": "the path's start", "is": "a minimum", "energy_eV": 0.0, "lengths_Å": {"H110–N123": 4.51, "Si120–O108": 3.12, "O103–H110": 1.0, "Si120–N123": 1.7}}, {"state": "the saddle", "is": "a saddle", "energy_eV": 0.86, "lengths_Å": {"H110–N123": 2.53, "Si120–O108": 2.08, "O103–H110": 0.97, "Si120–N123": 1.75}, "angles_deg": {"O103–H110–N123": 149, "Si120–N123–H110": 67, "N123–Si120–O108": 161}, "bonded_neighbours_Å": {"O103": "H110 0.97, Hf98 2.13, Hf93 2.20", "O108": "Hf95 2.01, Hf97 2.02, Si120 2.08", "H110": "O103 0.97", "Si120": "H121 1.49, O113 1.69, O108 2.08, N123 1.75, N132 1.80, Hf97 2.85", "N123": "C124 1.45, C122 1.46, Si120 1.75"}, "bader_charges_e": {"O103": -1.33, "O108": -1.33, "H110": 0.63, "Si120": 2.99, "N123": -1.52}, "gap_eV": {"r²SCAN+rVV10": 3.27, "HSE06-D3(BJ)": 4.27}, "dipole_e_Å": 0.23}, {"state": "intermediate 1", "is": "a minimum", "energy_eV": 0.48, "lengths_Å": {"H110–N123": 1.65, "Si120–O108": 1.69, "O103–H110": 1.02, "Si120–N123": 1.78}}, {"state": "the path's end", "is": "a minimum", "energy_eV": 0.24, "lengths_Å": {"H110–N123": 1.07, "Si120–O108": 1.68, "O103–H110": 1.5, "Si120–N123": 1.93}, "bonded_neighbours_Å": {"O103": "Hf93 2.00, Hf98 2.02", "O108": "Si120 1.68, Hf95 2.11, Hf97 2.30", "H110": "N123 1.07", "Si120": "H121 1.52, O108 1.68, O113 1.69, N132 1.88, N123 1.93, Hf97 2.69", "N123": "H110 1.07, C124 1.47, C122 1.47, Si120 1.93"}, "bader_charges_e": {"O103": -1.28, "O108": -1.48, "H110": 0.55, "Si120": 3.04, "N123": -1.43}, "gap_eV": {"r²SCAN+rVV10": 4.09, "HSE06-D3(BJ)": 5.11}, "dipole_e_Å": 0.49}, {"state": "the surface after the step", "is": "a minimum", "lengths_Å": {"Si120–O108": 1.64}, "stiff_vibrations_per_cm": [2273], "bonded_neighbours_Å": {"O103": "Hf98 2.00, Hf93 2.00", "O108": "Si120 1.64, Hf95 2.12, Hf97 2.25", "Si120": "H121 1.47, O113 1.63, O108 1.64, N132 1.77, Hf97 2.64"}, "bader_charges_e": {"O103": -1.28, "O108": -1.49, "Si120": 3.0}, "gap_eV": {"r²SCAN+rVV10": 4.41, "HSE06-D3(BJ)": 5.49}, "band_edges_from_the_vacuum_eV": {"r²SCAN+rVV10": {"highest_filled": -6.13, "lowest_empty": -1.72}, "HSE06-D3(BJ)": {"highest_filled": -6.8, "lowest_empty": -1.31}}, "dipole_e_Å": 0.36}, {"state": "the leaving gas", "is": "a molecule of C₂H₇N", "lengths_Å": {"H110–N123": 1.01}, "bonded_neighbours_Å": {"H110": "N123 1.01", "N123": "H110 1.01, C122 1.45, C124 1.45"}, "bader_charges_e": {"H110": 0.4, "N123": -1.14}, "homo_lumo_gap_eV": {"r²SCAN+rVV10": 5.12, "HSE06-D3(BJ)": 5.59}}]}, "structures": {"about": "Positions in Å of the reacting groups and the atoms that hold them, with the vacuum along +z. The slab is periodic in its plane, so two bonded atoms may be printed a cell apart. The minima and saddles are r²SCAN+rVV10's.", "the path's start": "Hf93 6.76 7.94 15.52; Hf95 6.73 13.13 15.51; Hf97 8.84 10.61 15.86; Hf98 3.72 10.57 15.76; O103 5.54 9.59 16.29; O108 7.31 11.60 16.68; H110 6.17 10.31 16.58; O113 8.01 8.96 16.97; Si120 8.18 9.27 18.56; H121 6.97 9.75 19.25; C122 9.70 6.98 18.82; N123 8.74 7.90 19.39; C124 8.27 7.51 20.70; H125 9.27 5.96 18.75; H126 10.62 6.91 19.42; H127 9.98 7.30 17.82; H128 9.08 7.47 21.44; H129 7.81 6.51 20.67; H130 7.52 8.21 21.07; N132 9.34 10.63 18.46", "the saddle": "Hf93 6.75 7.99 15.56; Hf95 6.73 13.14 15.52; Hf97 8.87 10.61 15.80; Hf98 3.67 10.58 15.81; O103 5.29 9.35 16.47; O108 7.42 11.68 16.72; H110 5.39 9.27 17.43; O113 7.76 9.22 16.98; Si120 7.46 10.28 18.26; H121 6.49 11.29 18.75; C122 7.43 7.75 19.58; N123 6.92 9.11 19.44; C124 6.22 9.52 20.64; H125 6.60 7.05 19.77; H126 8.12 7.67 20.43; H127 7.93 7.43 18.67; H128 6.88 9.52 21.52; H129 5.39 8.83 20.86; H130 5.81 10.52 20.53; N132 9.19 10.79 18.36", "the path's end": "Hf93 6.71 8.06 15.57; Hf95 6.73 13.16 15.52; Hf97 8.95 10.59 15.81; Hf98 3.74 10.55 15.72; O103 5.37 9.43 16.16; O108 7.31 11.73 16.95; H110 5.48 9.79 17.61; O113 7.83 9.27 17.13; Si120 7.62 10.60 18.15; H121 7.71 10.92 19.63; C122 5.75 8.97 19.50; N123 5.80 10.11 18.58; C124 5.00 11.24 19.05; H125 4.71 8.69 19.69; H126 6.22 9.24 20.45; H127 6.28 8.13 19.05; H128 5.40 11.61 20.00; H129 3.95 10.95 19.18; H130 5.05 12.05 18.31; N132 9.47 10.89 18.01"}, "notes_on_the_results": {"doubts": ["Another proposed path, which might be lower, came to nothing in DFT. A fragment took another site first.", "At the path's end what is to leave is still bonded to an overfull atom (Si120–N123). No sound way on from there was found, so a higher saddle may follow.", "This path's product lies 0.8 eV above the lowest that was found in r²SCAN+rVV10, so the rise to it is this path's alone, and the step's may be far lower."]}, "run_times": ["search for the lowest product with the learned potential PET-MAD and D3(BJ), 2 runs (139 to 149 atoms): 593 to 934 s each on 16 vCPUs (AMD EPYC, Intel Xeon).", "first guesses at the step's saddles with the learned potential PET-MAD and D3(BJ), 2 runs (139 to 149 atoms): 583 to 678 s each on 16 vCPUs (Intel Xeon).", "relaxations with a learned potential, and not DFT, 2 runs (129 to 139 atoms): 21 to 77 s each on one shared H100.", "checks of the proposed structures with the learned potential PET-MAD and D3(BJ), 3 runs (139 to 149 atoms): 93 to 327 s each on 8 vCPUs (AMD EPYC, Intel Xeon).", "r²SCAN+rVV10 relaxation in VASP, with the learned potential PET-MAD choosing the steps, 10 runs (120 to 139 atoms): 441 to 2,315 s each on 32 vCPUs (AMD EPYC, Intel Xeon).", "r²SCAN+rVV10 single point in VASP, after a rough start in RPBE, 14 runs (120 to 139 atoms): 232 to 982 s each on 32 vCPUs (AMD EPYC, Intel Xeon).", "r²SCAN+rVV10 relaxation of a molecule in VASP, with the learned potential PET-MAD choosing the steps, 3 runs (10 to 29 atoms): 96 to 1,168 s each on 8 vCPUs (AMD EPYC, Intel Xeon).", "r²SCAN+rVV10 single point of a molecule in VASP, after a rough start in RPBE, 3 runs (10 to 29 atoms): 152 to 243 s each on 8 vCPUs (AMD EPYC, Intel Xeon).", "relaxations with the learned potential PET-MAD and D3(BJ), 2 runs (129 to 139 atoms): 158 to 300 s each on 16 vCPUs (AMD EPYC).", "search for the step's paths with the learned potential PET-MAD and D3(BJ) (139 atoms): 5,674 s on 16 vCPUs (Intel Xeon).", "searches for saddles and their ends with a learned potential, and not DFT, 3 runs (139 atoms): 32 to 357 s each on one shared H100.", "turning groups about their bonds, with no energies: 3 s on 4 vCPUs (AMD EPYC).", "r²SCAN+rVV10 search for saddles and their ends in VASP, with the learned potential PET-MAD choosing the steps, 2 runs (139 atoms): 14,306 to 22,353 s each on 32 vCPUs (AMD EPYC).", "rev-vdW-DF2 single point in VASP, after a rough start in RPBE, 5 runs (129 to 139 atoms): 279 to 346 s each on 16 vCPUs (AMD EPYC, Intel Xeon).", "RPBE single point in VASP, after a rough start in RPBE, 5 runs (129 to 139 atoms): 149 to 329 s each on 16 vCPUs (AMD EPYC, Intel Xeon).", "HSE06-D3(BJ) single point in VASP, after a rough start in RPBE, 5 runs (129 to 139 atoms): 561 to 2,732 s each on 32 vCPUs (AMD EPYC, Intel Xeon).", "rev-vdW-DF2 single point of a molecule in VASP, after a rough start in RPBE (10 atoms): 60 s on 8 vCPUs (AMD EPYC).", "RPBE single point of a molecule in VASP, after a rough start in RPBE (10 atoms): 33 s on 8 vCPUs (AMD EPYC).", "HSE06-D3(BJ) single point of a molecule in VASP, after a rough start in RPBE (10 atoms): 41 s on 8 vCPUs (AMD EPYC).", "r²SCAN+rVV10 force constants by finite differences in VASP, 4 runs (129 to 139 atoms): 3,944 to 10,930 s each on 32 vCPUs (AMD EPYC, Intel Xeon).", "r²SCAN+rVV10 force constants by finite differences in VASP (10 atoms): 2,025 s on 8 vCPUs (AMD EPYC)."]}